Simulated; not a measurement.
{"formula": "LuTeAt", "space_group": "Pmmn", "property": "refractive index and optical absorption", "method": {"name": "r²SCAN+rVV10 by independent particles, moved to HSE06's gap, without excitons, local fields, phonons or spin–orbit coupling", "program": "dft", "known_error": "In our tests on 54 crystals with direct gaps over 1.2 eV, it missed the refractive index measured below the gap by 3% on average, while Abbe numbers were about a quarter too high, and absorption near the edge was often only half the measured."}, "notes": ["Local fields would lower the index and the absorption most for light polarised perpendicular to its layers. In our tests on four layered semiconductors, that index less the one within the layers was 0.2 to 0.6 too high, so a large birefringence may be half the real one, and a small one many times too small or of the wrong sign. If p, d or f levels of Te and At form a band edge, spin–orbit coupling mixes them, which can brighten a weak or forbidden transition, though not one that parity forbids, and can shrink the spread between polarisations.", "The onsets share the error of HSE06's gap. We have no test against measurement on compounds of Po or At, and in our tests on 56 of Tl, Pb or Bi, HSE06 without spin–orbit coupling missed the measured gap by 0.5 eV on average, and was usually too wide.", "The remaining notes are on the crystal's structure and ground state.", "Nearly all the compounds of At from which the hull is built are copies of like elements' compounds, so a missing competing phase is likelier than usual.", "Spin–orbit coupling, left out unless a result names it, is strong in At. In our r²SCAN tests it raised four astatides' formation energies by 0.2 eV per At atom, lowered KAtF₄'s by as much, and narrowed the astatides' gaps by up to 0.9 eV.", "The gap in r²SCAN+rVV10 is typically 20 to 30% too narrow, by our tests.", "With spin–orbit coupling a gap in r²SCAN+rVV10 is usually too narrow, so it needn't be nearer the real one than the gap without."], "caution": "Some of these results are doubtful; see the notes after them.", "values": {"refractive_index_at_long_wavelengths": 2.57, "electronic_permittivity": 6.63, "refractive_index_at_589_nm": 2.85, "refractive_index_at_589_nm_by_polarisation": {"along a": 2.87, "along b": 2.99, "along c": 2.66}, "birefringence_at_long_wavelengths": 0.175, "birefringence_at_589_nm": 0.324, "abbe_number": null, "onset_of_direct_absorption_at_1_per_μm_eV": 2.84, "onset_above_band_gap_eV": 0.89, "onset_of_direct_absorption_at_10_per_μm_eV": 3.09, "direct_absorption_at_589_nm_per_μm": 0.0056, "efficiency_of_an_ideal_solar_cell_0.5_μm_thick_by_direct_absorption_percent": 5.1}, "structure": {"origin_choice": 2, "cell": {"a": 4.268, "b": 5.993, "c": 8.808}, "sites": [["Lu", "2a", 0.25, 0.25, 0.1267], ["Te", "2b", 0.25, 0.75, 0.1146], ["At", "2b", 0.25, 0.75, 0.6229]], "relaxed_in": "r²SCAN+rVV10", "starting_structure": "a guess, made by putting other elements into a structure that a learned potential had relaxed, and scaling its cell"}, "ground_state": {"method": "r²SCAN+rVV10", "program": "dft", "energy_above_hull_meV_per_atom": 2, "magnetic_order": "none"}, "notes_on_the_results": {"notes": ["Every transition is moved up by 0.38 eV, which makes the least direct gap 1.97 eV, as in HSE06. That is also its band gap, to within 0.02 eV.", "The transition across r²SCAN+rVV10's least direct gap, at Γ, is forbidden or nearly so: its Kane energy 2|p|²/m is under 0.01 eV. The first transition at that point whose mean Kane energy is 1 eV or more lies 0.85 eV higher.", "Direct absorption that is under 1 per μm, but can still matter in a thick piece, begins at the least direct gap of 1.97 eV.", "Some polarisation reaches 1 per μm at 2.82 eV, and at 3.08 eV all of them do, a spread of 0.27 eV. By axis, it is first reached at 2.95 eV along a, 2.82 eV along b and 3.08 eV along c.", "Up to 9 eV, the mean ε₂, smoothed by 0.1 eV, has peaks of 13 at 3.4 eV and 8.1 at 6.7 eV.", "Light of 589 nm lies above the direct gap, so the index there is the real part of a complex one, which we haven't tested and which can change fast with the wavelength. The mean index rises by 0.2937 from 656 to 486 nm, for an Abbe number of 6.3, which doesn't count, since the crystal absorbs at or near those wavelengths.", "Sunlight (AM1.5G) offers 15.6 mA/cm² above the band gap of 1.95 eV, of which a film 500 nm thick on a mirror, with no reflection at its front, absorbs 3.4. With only the radiative loss of a perfect absorber with that gap, a film's efficiency would be 5.1%.", "Spin–orbit coupling, which is left out, narrows the least direct gap by 0.58 eV, and may move the onsets by as much. The absorption at 589 nm could then be much stronger. A solar cell's efficiency could be far from this one."]}, "run_times": {"this_property": ["HSE06 single point with band energies (6 atoms, 54 k-points, bands at 3 k-points): 56 s on 16 vCPUs (Intel Xeon).", "r²SCAN+rVV10 single point with independent-particle optics, 2 runs (6 atoms, 80 k-points): 33 s (1 k-point for the optics, 24 empty bands) and 6.1 min (49 empty bands, k·p interpolation between the k-points) on 4 vCPUs (Intel Xeon).", "Together these used 41 vCPU-minutes."]}}